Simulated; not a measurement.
{"step": "CH2NC(CH3)NC* → CHNC(CH3)NC* + H*", "face": "CoSi(100)", "about": "Part of a network of reactions for the thermal atomic layer deposition of CoSi on itself. The slab was cut from the crystal at rev-vdW-DF2's lattice (a = 4.419 Å), and is 7.5 Å thick, with its lowest 50% of atoms held and Co and Si outermost. In rev-vdW-DF2 it had the lowest surface energy, by only 1 to 3%, of 29 endings of 6 low-index faces that aren't polar, each in its smallest cell, at chemical potentials midway between those of the film's equilibria with its two neighbouring solids. In rev-vdW-DF2's tests of this slab with Cl, CO and an adatom, a finer k-mesh than the energies' moved an energy of adsorption by up to 0.008 eV (0.5%), a wider cell (where the site was the same) by 0.005 eV (0.3%), and more held layers by 0.01 eV (0.7%), where the percentages are of those energies' mean size. The clean slab has no moment in rev-vdW-DF2, but r²SCAN+rVV10 has a magnetic state that is 20 meV an atom lower, which isn't used.", "method": "Plane-wave PAW DFT in our DFT code. rev-vdW-DF2 made the structures and vibrations, from starts that learned potentials proposed, and r²SCAN+rVV10, optB88-vdW and RPBE are single points on those structures. optB88-vdW is close kin to rev-vdW-DF2, so their agreement shows little, and RPBE has no dispersion, so it binds large fragments too weakly. A star marks what is adsorbed. Each fragment is alone in its cell on a clean face, where a film that grows is crowded and rough. Energies are electronic, with no zero-point energy unless they say so. The slab is Co48Si48, with its lowest 48 atoms held, in a cell of 1.17 nm² by 25 Å, with a dipole correction. Its k-mesh is 2×2 shifted for structures and 3×3 for energies, which are extrapolated from a Gaussian smearing of 0.2 eV. Each energy had a search for lower electronic states. rev-vdW-DF2's also tested for a magnet, and the other methods have spin only where it found one. Wavenumbers are with the slab held still, so by the reduced mass the stretch of a bond to one of its atoms is too low, by up to about half where that atom is much the lighter. Reactants and products are each at their lowest found, and apart, from runs that aren't among those timed here. Atoms count as bonded within 1.22 times the sum of their covalent radii plus 0.1 Å, and hollows of different stacking aren't told apart.", "search": "The learned potential PET-MAD began 18 scans and 40 guesses with the bonds half made, and refined the lowest, which it also tried at 24 other places. Another learned potential climbed from 32 copies of the lowest tops. DFT tried 4 of the lowest paths, and a lower one may exist. Moves between sites and conformers are taken to be faster than the step. One calculator jumped between all these structures, which is the likely cause of any warning on its trajectory's energy.", "known_errors": ["Against 15 barriers of small molecules on Ru, Rh, Ir and NiAl, derived from measurements (three are those of functionals that match molecular beams, one of them RPBE), the mean absolute error was 0.41 eV (46% of the mean size) in rev-vdW-DF2, 0.50 (55%) in r²SCAN+rVV10, 0.35 (39%) in optB88-vdW and 0.16 (18%) in RPBE. On average rev-vdW-DF2 put the 7 from the gas 0.56 eV (77%) too low, the 5 splittings on the surface 0.29 eV (31%) too low and the 3 recombinations 0.28 eV (22%) too high. In rev-vdW-DF2, 29 differences between them of over 0.2 eV (0.87 on average) were 58% off, and 86% had the right sign. So rev-vdW-DF2 missed our pass mark (0.2 eV and 25%, with differences under 50% off and 85% right in sign). RPBE met it. Trends between faces are barely tested. No measured case had a halogen, a precursor or a large ligand, or was on Mo or a silicide.", "A random 162 steps were searched again on PET-MAD alone, about three times as hard and from another seed. In rev-vdW-DF2 its top was over 0.1 eV lower (about 14% of a typical barrier) in 24, and that much higher in 11. Only 10 of the lower ones were converged saddles that lead to the products, and those were at most 0.5 eV lower.", "As a test of the program alone, VASP made r²SCAN+rVV10 single points on the same structures for 1099 steps of smaller fragments without spin. Its barriers differed from our DFT code's by a mean 0.004 eV (0.6% of their mean size), and by at most 0.03."], "outcome": "The top is a saddle that was converged on DFT's forces, with a negative curvature along its mode. DFT relaxations from its two sides gave the structures before and after it. Those could stop at 0.05 eV/Å, so either may be a shelf and no true minimum.", "top_above_the_reactants_eV": {"rev-vdW-DF2": 0.8, "r²SCAN+rVV10": 0.82, "optB88-vdW": 0.82, "RPBE": 0.96, "range": "0.16 eV, 19% of their mean size (0.02 eV without RPBE)"}, "reaction_energy_eV": {"rev-vdW-DF2": 0.38, "r²SCAN+rVV10": 0.35, "optB88-vdW": 0.43, "RPBE": 0.54, "range": "0.19 eV, 45% of their mean size (0.08 eV without RPBE)", "signs": "agree"}, "rates": {"about": "By transition-state theory, at kT/h over the highest in free energy of the top and the two sides, with no tunnelling, diffusion or count of equivalent paths. Where two fragments meet, a constant is per site, and is to be multiplied by both coverages. The adsorbate's atoms vibrate harmonically on a rigid slab, with imaginary modes and those under 50 cm⁻¹ raised to that, which understates the entropy of what is loosely bound.", "°C": [200, 300, 400], "forward": {"rev-vdW-DF2_zero_point_change_to_the_top_eV": -0.13, "rev-vdW-DF2_prefactor_over_the_top_at_300_°C_per_s": "5.4e+12", "log10_rate_constant_per_s": {"rev-vdW-DF2": [5.6, 6.9, 7.8], "r²SCAN+rVV10": [5.4, 6.7, 7.6], "optB88-vdW": [5.3, 6.6, 7.6], "RPBE": [3.8, 5.4, 6.6], "range": [1.8, 1.5, 1.2], "range_without_RPBE": [0.3, 0.3, 0.2]}}, "backward": {"rev-vdW-DF2_zero_point_change_to_the_top_eV": 0.0, "rev-vdW-DF2_prefactor_over_the_top_at_300_°C_per_s": "6.5e+12", "log10_rate_constant_per_s": {"rev-vdW-DF2": [8.3, 9.1, 9.7], "r²SCAN+rVV10": [7.8, 8.7, 9.3], "optB88-vdW": [8.5, 9.3, 9.8], "RPBE": [8.3, 9.1, 9.7], "range": [0.7, 0.6, 0.5], "range_without_RPBE": [0.7, 0.6, 0.5]}}}, "in_rev-vdW-DF2": {"apart": {"CH2NC(CH3)NC*": "C to 1 Co (×2); N to 1 Si", "CHNC(CH3)NC*": "C to 1 Co; N to 1 Co; C to 1 Co and 1 Si", "H*": "H to 1 Co and 1 Si"}, "along_the_path": {"before": {"eV_against_the_top_on_the_structures_mesh": -0.78, "parting_C9–H10_Å": 1.1, "bonded": "C to 1 Co (×2); N to 1 Si"}, "top": {"eV_against_the_top_on_the_structures_mesh": 0.0, "parting_C9–H10_Å": 1.62, "bonded": "C to 1 Co; N to 1 Si; C to 1 Co and 1 Si; H to 1 Co"}, "after": {"eV_against_the_top_on_the_structures_mesh": -0.19, "parting_C9–H10_Å": 2.39, "bonded": "C to 1 Co; N to 1 Si; C to 1 Co and 1 Si; H to 1 Co"}}, "at_the_top": {"bonds_to_the_slab_Å": {"C1–Co(s)": [1.71], "N8–Si(s)": [1.85], "C9–Co(s)": [1.98], "C9–Si(s)": [2.02], "H10–Co(s)": [1.52]}, "own_bonds_Å": {"C1–N2": 1.24, "N2–C3": 1.37, "C3–C4": 1.49, "C3–N8": 1.32, "N8–C9": 1.42}, "bader_charge_e": -1.36, "bader_charges_e": {"C1": 0.51, "N2": -1.3, "C3": 1.0, "C4": 0.04, "N8": -1.44, "C9": -0.24}, "work_function_eV": {"clean": 4.79, "with_it": 4.13}, "d_band_centre_of_the_bonded_atoms_when_clean_eV": -1.05, "largest_move_of_a_slab_atom_Å": 0.39, "wavenumbers_cm-1": "764i 50 119 137 163 248 266 358 374 439 503 536 552 624 632 667 846 911 994 1006 1121 1219 1300 1359 1422 1433 1446 1646 1866 2936 2987 3016 3067", "structure_Å": "C1 0.00 0.00 1.74; N2 -0.63 0.15 2.80; C3 -1.83 0.81 2.86; C4 -2.43 1.15 4.18; H5 -3.46 0.77 4.26; H6 -2.47 2.24 4.31; H7 -1.83 0.72 4.98; N8 -2.38 1.19 1.72; C9 -3.46 2.08 1.49; H10 -2.83 3.57 1.54; H11 -4.12 2.27 2.34; Co(s) 0.42 -0.04 0.08; Si(s) -1.69 0.96 0.02; Si(s) -4.37 1.62 -0.25; Co(s) -2.83 3.29 0.05"}}, "run_times": ["a search for a fragment's poses with the learned potential PET-MAD (107 atoms): 1,098 s on 16 vCPUs (Intel Xeon).", "a search for a step's saddles with the learned potential PET-MAD (107 atoms): 605 s on 16 vCPUs (Intel Xeon).", "rev-vdW-DF2 search for a saddle and its ends in our DFT code, with the learned potential PET-MAD choosing the steps, 2 runs (107 atoms): 621 to 1,132 s each on 16 vCPUs (AMD EPYC, Intel Xeon).", "rev-vdW-DF2 relaxation of a slab in our DFT code (96 atoms): 26 s on 16 vCPUs (AMD EPYC).", "rev-vdW-DF2 single point on a slab in our DFT code, with a search for lower electronic states, 3 runs (96 to 107 atoms): 18 to 461 s each on 16 vCPUs (AMD EPYC).", "r²SCAN+rVV10 single point on a slab in our DFT code, with a search for lower electronic states, 2 runs (96 to 107 atoms): 173 to 239 s each on 16 vCPUs (AMD EPYC).", "optB88-vdW single point on a slab in our DFT code, with a search for lower electronic states, 2 runs (96 to 107 atoms): 42 to 56 s each on 16 vCPUs (AMD EPYC).", "RPBE single point on a slab in our DFT code, with a search for lower electronic states, 2 runs (96 to 107 atoms): 36 to 90 s each on 16 vCPUs (AMD EPYC, Intel Xeon).", "searches for saddles and their ends with a learned potential, and not DFT (107 atoms): 8 s on one shared H100.", "rev-vdW-DF2 force constants of an adsorbate by finite differences in our DFT code, 2 runs (107 atoms): 908 to 1,802 s each on 16 vCPUs (Intel Xeon)."]}